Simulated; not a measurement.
{"material": "amorphous SiO₂/largely crystalline HfO₂ with an oxide layer of Ac, at 3.6×10¹⁴ cations/cm²", "family": "thinner and thicker dipole layers between amorphous silica and largely crystalline hafnia", "design": {"dopant": "Ac", "codopant": null, "share": 50, "cations": 4}, "added_cations_1e14_per_cm2": {"Ac": 3.63}, "method": "Learned potentials made this structure. NEP89 quenched the two films, and PET-MAD relaxed them, and then, with every mass set to 25 u, melted the middle of the stack at 5000 K, held it at 3200 K for 4.5 ps, cooled it to 1400 K in 9 ps and then to 100 K, and relaxed it. r²SCAN at 500 eV (PAW, Γ point, dipole correction) then relaxed it for up to 12 steps, towards 0.12 eV/Å. Atoms tagged 0 stayed where the potentials put them, and those tagged 2 moved as one body. The undoped stacks' and crystalline oxides' values were calculated beforehand in the DFT code, with the same PAW files. A threshold shift is the vacuum step of a blank, which is the same stack with a layer of HfO₂, less this stack's. The blank's layer has as many cations as this one. What HSE06 adds to the blank is taken from a blank with eight. No cell was tested for whether bonds still join the silica to the hafnia.", "check_against_measurements": "At this dose the method failed its check. With La, Al and Y, mean shifts from the blank were 0.165 V off, where predicting no shift gives 0.166, though the three came out in the measured order. From the stack with no layer, which wasn't the check's zero, they were 0.05 V off. The measured values were interpolated or scaled from other doses, and the other elements and quantities are unchecked at this one. No measured shift was compared for Ac.", "limits": "There is no silicon channel, gate metal or fixed charge, and the layer was put at the interface by hand. The potentials have no explicit long-range electrostatics. PET-MAD's energies favour large dipoles more than r²SCAN's do, so it probably exaggerates differences between layers. The slab's free faces can set its gap. The melt's height is fixed by an assumed volume for each oxide, which the added thickness mostly repeats.", "note": "This is one small glass. Its step scatters from glass to glass by 0.6 to 1.2 V, depending on the layer, so only the mean of many is a prediction. A state's shares are as the DFT code divides it among the atoms, and another division would give other shares.", "zero_of_the_shifts": "The blank only adds HfO₂ to HfO₂, which should shift nothing, yet its vacuum step lies 0.21 ± 0.05 V from that of the stack with no layer, for an unknown cause. So the zero of these shifts is unsure by about that much, and those from the blank were mostly more negative than the measured ones.", "threshold_shift_of_all_cells_V": {"mean": -0.321, "standard_error": 0.074, "cells": 128, "mean_from_the_stack_with_no_layer": -0.108}, "r2SCAN": {"vacuum_step_hafnia_less_silica_eV": -0.535, "slab_gap_eV": 3.967, "highest_filled_state_shares": {"O": 0.96, "Si": 0.0, "Hf": 0.04, "Ac": 0.0}, "lowest_empty_state_shares": {"O": 0.54, "Si": 0.04, "Hf": 0.29, "Ac": 0.13}, "threshold_shift_V": -1.078, "largest_force_left_eV_per_angstrom": 0.089, "dopants": {"Ac": {"effective_coordination_number": 5.14, "oxygen_bond_angstrom": 2.516, "share_of_its_oxygens_on_Si": 0.37, "share_of_its_oxygens_on_Hf": 0.79}}, "Si_O_Si_bridges": 43, "oxygens_on_one_Si": 10, "O_O_bonds": 0}, "structure_from_the_learned_potentials": {"cell_angstrom": [10.5, 10.5, 28.0], "elements": "O O O O O O Si O O O O Si O Si O O O O O O Si Si O O O Si O O Si Si O O Si O O O Si Si O O O Si O Si O Si O O O O O Si Si Si O O Si Si O Si O Si O Si O O O Si O O O Si O Hf Hf O O Hf O Hf Hf O O Hf O O Hf O O O O O Hf Hf Hf O O O O O O Hf O Hf O O O Hf O Hf O Hf Hf Hf O O Hf O O O O O O Hf O O O O O O O O Hf O O O Hf Hf O O Hf Hf O O Ac O O Ac O O O O Ac Ac", "tags": "0111001010010010101010111001010000101100101101000110011100100100110111011222112211222222211111112221222212221112211111212111122211211221212221111111111111", "positions_angstrom": [[5.513, 0.102, 5.48], [9.752, 0.588, 9.81], [10.406, 6.239, 12.117], [6.205, 6.96, 10.207], [1.048, 9.253, 6.243], [4.401, 6.578, 8.368], [4.314, 3.706, 9.606], [0.268, 1.223, 5.438], [7.711, 8.276, 14.258], [9.171, 1.807, 7.425], [7.974, 6.078, 5.31], [6.206, 1.815, 10.95], [6.774, 4.021, 6.289], [9.333, 6.546, 8.052], [7.376, 2.882, 11.17], [2.059, 8.61, 8.557], [9.713, 8.802, 11.251], [5.366, 3.629, 8.37], [9.47, 6.637, 9.651], [2.837, 3.448, 8.93], [5.132, 7.67, 9.266], [8.251, 4.642, 6.089], [4.031, 4.949, 10.637], [8.065, 6.794, 11.8], [7.5, 5.493, 14.389], [6.03, 10.327, 8.494], [4.247, 4.987, 6.326], [6.412, 0.528, 9.926], [10.263, 1.562, 8.577], [2.515, 8.254, 10.071], [8.074, 7.434, 7.497], [4.642, 2.486, 6.071], [9.298, 1.867, 5.805], [9.106, 3.44, 5.367], [8.428, 0.438, 12.179], [2.879, 0.58, 5.979], [4.483, 0.845, 13.488], [2.65, 5.434, 11.444], [4.71, 0.629, 7.953], [7.489, 8.835, 5.384], [5.77, 1.261, 12.509], [4.408, 0.924, 6.363], [2.148, 6.78, 10.609], [1.947, 0.368, 11.646], [7.22, 0.104, 7.44], [6.718, 6.931, 14.278], [5.75, 8.758, 8.257], [9.016, 5.047, 7.478], [2.831, 7.26, 6.423], [2.065, 1.628, 10.665], [1.902, 9.424, 10.97], [1.318, 0.357, 6.359], [1.547, 7.996, 7.149], [1.677, 3.056, 9.991], [2.793, 5.554, 13.014], [1.543, 4.21, 11.12], [7.268, 7.373, 6.064], [4.265, 6.544, 6.746], [3.157, 0.355, 12.716], [5.257, 3.793, 6.758], [1.049, 0.831, 7.896], [6.583, 7.48, 11.68], [5.643, 7.14, 6.104], [7.098, 10.354, 5.828], [4.785, 2.491, 10.556], [4.111, 8.456, 10.228], [0.276, 7.023, 7.432], [9.655, 10.447, 11.297], [5.759, 7.121, 15.554], [0.22, 2.947, 9.293], [8.124, 0.929, 5.167], [9.549, 7.189, 11.182], [10.483, 4.858, 17.094], [0.371, 1.742, 22.403], [0.372, 6.997, 22.401], [5.624, 2.895, 22.824], [2.234, 9.639, 19.153], [6.336, 7.531, 17.365], [9.125, 8.146, 22.826], [9.122, 9.582, 21.297], [0.634, 3.445, 18.303], [4.533, 7.455, 18.152], [2.116, 8.144, 22.827], [7.371, 6.998, 22.406], [7.371, 0.493, 20.816], [3.87, 0.492, 20.814], [2.121, 4.331, 21.304], [5.622, 8.146, 22.833], [9.122, 5.704, 22.774], [7.602, 5.916, 17.436], [7.979, 3.488, 16.529], [2.169, 6.51, 17.691], [7.158, 10.122, 13.527], [2.573, 1.506, 16.04], [7.467, 3.962, 18.516], [8.502, 0.602, 14.904], [7.375, 3.219, 21.01], [3.871, 5.744, 20.819], [0.374, 5.735, 20.821], [9.907, 1.647, 17.63], [0.373, 3.21, 21.012], [3.871, 6.995, 22.405], [5.618, 0.455, 22.771], [2.12, 9.58, 21.296], [3.908, 2.017, 14.502], [0.371, 8.459, 21.003], [2.124, 5.702, 22.776], [5.623, 4.335, 21.3], [0.53, 9.224, 17.19], [3.741, 0.641, 18.703], [10.122, 6.639, 15.093], [5.621, 9.583, 21.302], [9.125, 4.333, 21.303], [7.302, 0.203, 18.647], [0.843, 0.8, 15.21], [9.081, 9.918, 19.209], [3.742, 5.543, 18.536], [5.477, 10.076, 19.143], [2.119, 2.892, 22.832], [5.325, 10.32, 14.395], [3.872, 3.218, 21.015], [2.226, 4.28, 19.161], [4.08, 4.892, 16.648], [2.416, 8.404, 17.285], [3.314, 10.248, 16.894], [9.12, 0.452, 22.77], [3.872, 8.466, 21.017], [0.371, 0.485, 20.818], [6.844, 2.066, 18.248], [9.281, 3.93, 19.22], [7.37, 5.745, 20.822], [0.436, 0.408, 12.275], [9.728, 1.977, 15.622], [9.122, 2.894, 22.829], [5.62, 5.704, 22.774], [5.59, 4.547, 19.058], [7.372, 1.749, 22.399], [0.383, 0.093, 18.643], [7.37, 8.466, 21.015], [2.12, 0.45, 22.768], [3.87, 1.745, 22.4], [8.975, 5.272, 15.927], [1.835, 1.583, 18.433], [1.475, 3.101, 16.321], [10.421, 8.94, 14.796], [5.809, 6.794, 12.931], [6.584, 9.046, 11.908], [5.553, 3.334, 15.912], [9.676, 3.681, 14.511], [2.099, 8.04, 15.369], [4.166, 2.078, 17.333], [7.224, 9.25, 17.257], [1.939, 5.572, 15.254], [8.919, 4.318, 12.322]]}, "structure_after_r2SCAN": {"cell_angstrom": [10.5, 10.5, 28.0], "elements": "O O O O O O Si O O O O Si O Si O O O O O O Si Si O O O Si O O Si Si O O Si O O O Si Si O O O Si O Si O Si O O O O O Si Si Si O O Si Si O Si O Si O Si O O O Si O O O Si O Hf Hf O O Hf O Hf Hf O O Hf O O Hf O O O O O Hf Hf Hf O O O O O O Hf O Hf O O O Hf O Hf O Hf Hf Hf O O Hf O O O O O O Hf O O O O O O O O Hf O O O Hf Hf O O Hf Hf O O Ac O O Ac O O O O Ac Ac", "tags": "0111001010010010101010111001010000101100101101000110011100100100110111011222112211222222211111112221222212221112211111212111122211211221212221111111111111", "positions_angstrom": [[5.513, 0.102, 5.48], [9.678, 0.644, 9.795], [10.509, 6.598, 12.223], [6.158, 6.832, 10.164], [1.048, 9.253, 6.243], [4.401, 6.578, 8.368], [4.328, 3.665, 9.612], [0.268, 1.223, 5.438], [7.841, 7.91, 14.153], [9.171, 1.807, 7.425], [7.974, 6.078, 5.31], [6.221, 1.75, 11.005], [6.774, 4.021, 6.289], [9.333, 6.546, 8.052], [7.417, 2.785, 11.258], [2.059, 8.61, 8.557], [9.548, 8.816, 11.033], [5.366, 3.629, 8.37], [9.575, 6.558, 9.634], [2.837, 3.448, 8.93], [5.134, 7.666, 9.275], [8.251, 4.642, 6.089], [4.03, 4.903, 10.628], [8.122, 6.57, 11.653], [7.804, 5.155, 14.268], [6.03, 10.327, 8.494], [4.247, 4.987, 6.326], [6.41, 0.48, 9.94], [10.263, 1.562, 8.577], [2.511, 8.214, 10.058], [8.074, 7.434, 7.497], [4.642, 2.486, 6.071], [9.298, 1.867, 5.805], [9.106, 3.44, 5.367], [8.318, 0.298, 12.178], [2.879, 0.58, 5.979], [4.452, 0.592, 13.411], [2.651, 5.393, 11.409], [4.71, 0.629, 7.953], [7.489, 8.835, 5.384], [5.708, 1.158, 12.507], [4.408, 0.924, 6.363], [2.175, 6.724, 10.548], [1.882, 0.298, 11.581], [7.22, 0.104, 7.44], [6.914, 6.528, 14.224], [5.75, 8.758, 8.257], [9.016, 5.047, 7.478], [2.831, 7.26, 6.423], [2.049, 1.607, 10.657], [1.783, 9.341, 10.926], [1.318, 0.357, 6.359], [1.547, 7.996, 7.149], [1.675, 3.038, 9.974], [2.775, 5.451, 12.968], [1.486, 4.205, 11.086], [7.268, 7.373, 6.064], [4.265, 6.544, 6.746], [3.148, 0.147, 12.574], [5.257, 3.793, 6.758], [1.049, 0.831, 7.896], [6.618, 7.216, 11.654], [5.643, 7.14, 6.104], [7.098, 10.354, 5.828], [4.825, 2.46, 10.549], [4.101, 8.455, 10.228], [0.276, 7.023, 7.432], [9.553, 10.433, 11.254], [5.991, 6.596, 15.534], [0.227, 2.952, 9.262], [8.124, 0.929, 5.167], [9.547, 7.209, 11.127], [10.641, 4.217, 17.116], [0.541, 0.937, 22.332], [0.542, 6.192, 22.33], [5.794, 2.09, 22.754], [2.373, 8.861, 19.088], [6.542, 6.847, 17.368], [9.296, 7.342, 22.755], [9.293, 8.777, 21.226], [0.762, 2.725, 18.255], [4.778, 6.628, 18.169], [2.287, 7.34, 22.756], [7.541, 6.193, 22.335], [7.541, -0.312, 20.746], [4.041, -0.312, 20.743], [2.292, 3.526, 21.233], [5.792, 7.341, 22.763], [9.292, 4.899, 22.704], [7.786, 5.233, 17.414], [8.229, 2.848, 16.478], [2.418, 5.72, 17.578], [7.206, 9.78, 13.534], [2.59, 0.762, 16.086], [7.65, 3.306, 18.448], [8.377, 0.273, 14.911], [7.545, 2.414, 20.939], [4.042, 4.939, 20.748], [0.545, 4.93, 20.751], [10.001, 0.893, 17.59], [0.543, 2.405, 20.941], [4.041, 6.19, 22.335], [5.789, -0.35, 22.7], [2.291, 8.775, 21.225], [3.792, 1.59, 14.543], [0.542, 7.654, 20.932], [2.295, 4.897, 22.705], [5.793, 3.53, 21.229], [0.677, 8.456, 17.088], [3.915, -0.205, 18.63], [10.415, 5.878, 14.99], [5.791, 8.778, 21.231], [9.296, 3.528, 21.232], [7.499, -0.492, 18.576], [0.905, 0.087, 15.144], [9.234, 9.124, 19.148], [3.968, 4.725, 18.444], [5.678, 9.313, 19.071], [2.29, 2.087, 22.761], [5.334, 10.06, 14.298], [4.042, 2.413, 20.944], [2.399, 3.488, 19.081], [4.355, 4.034, 16.599], [2.524, 7.646, 17.208], [3.466, 9.447, 16.812], [9.291, -0.353, 22.699], [4.043, 7.661, 20.946], [0.541, -0.319, 20.747], [7.021, 1.367, 18.115], [9.436, 3.169, 19.177], [7.541, 4.94, 20.751], [0.365, 0.389, 12.186], [9.853, 1.395, 15.576], [9.292, 2.089, 22.758], [5.79, 4.899, 22.703], [5.768, 3.734, 19.039], [7.542, 0.944, 22.328], [0.502, -0.693, 18.53], [7.541, 7.662, 20.944], [2.29, -0.355, 22.697], [4.041, 0.94, 22.329], [9.182, 4.635, 15.888], [1.971, 0.782, 18.262], [1.461, 2.365, 16.279], [10.79, 8.092, 14.436], [5.946, 6.433, 12.904], [6.563, 8.78, 11.893], [5.816, 2.298, 15.943], [9.819, 3.128, 14.438], [2.343, 7.282, 15.303], [4.297, 1.248, 17.322], [7.391, 8.589, 17.198], [2.214, 4.779, 15.254], [9.14, 4.172, 12.316]]}, "run_times": ["melt and quench of 2 cells with the learned potential PET-MAD, 64 runs (154 atoms): 1,925 to 4,629 s each on 4 vCPUs (AMD EPYC, Intel Xeon).", "r²SCAN relaxation, 128 runs (154 atoms): 229 to 1,231 s each on 16 vCPUs (AMD EPYC, Intel Xeon).", "HSE06 single point, 4 runs (154 atoms): 626 to 1,275 s each on 16 vCPUs (AMD EPYC)."]}